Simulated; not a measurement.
{"series": "Cu on Sb's site in different crystals", "what_changes": "the host, in order of its band gap", "about": "These values are gathered from the members' own records, and the series may have further members that aren't given here. A pair of members is compared in the methods that have both. The methods disagree on it if two put it in opposite orders, each by more than any stated margin, and it's otherwise too close to tell if one is within that margin. Signs are counted likewise. A percentage is null where the mean size is within the margin. Agreement between methods doesn't show that they're right.", "quantities": [{"quantity": "the acceptor level, at which it turns negative, in eV above the valence-band top", "methods_and_checks": ["Each member is one guest atom in a supercell at one k-point, corrected for the cell's size, and usually by a larger cell in r²SCAN, which in narrow gaps has four. With VASP its structures were searched for in PBEsol and relaxed in r²SCAN, with rVV10 where that is named. The hybrids HSE06 and DD-RSH-CAM, in our DFT code, start mainly from those and from each other's, and r²SCAN's levels are set against HSE06's band edges, so the three aren't independent. Spin–orbit coupling is left out. Where an element has several sites, members may be on different ones. A value that isn't settled is left out, and the members' own records have further doubts. On 104 measured levels r²SCAN was 14% of the gap off on average, which passed our mark. It missed on 3d metals on a site and in Ge. On 105 measured levels HSE06 was 13% of the gap off on average, which passed our mark. It missed on 3d metals on a site, on interstitials and in Ge. On 98 measured levels DD-RSH-CAM was 16% of the gap off on average, which passed our mark. It missed on 3d metals on a site, on interstitials, in Ge, on single acceptors, on interstitial hydrogen and on 3d metals. The tests of the method as it's run here weren't blind: the calculation, and our rules for which values count, were refined after results on those cases had been seen, though nothing was fitted to them. In earlier blind tests against measurement, all three passed our mark on hydrogen and missed it on single donors, and r²SCAN passed it on 3d metals and missed it on single acceptors. A level in the gap is never negative, so the tally of signs says nothing here."], "members": [{"member": "Sb2Te3 (R-3m)", "note": "A hydrogen-like model gives it in each method.", "r²SCAN+rVV10": 0.0, "HSE06": 0.0, "DD-RSH-CAM": 0.0}, {"member": "BiSbTe3 (P2/m)", "note": "A hydrogen-like model gives it in each method.", "r²SCAN+rVV10": 0.0, "HSE06": 0.0, "DD-RSH-CAM": 0.0}], "agreement": {"margin": 0.05, "all methods": {"on_each_member's_sign": {"agree": 0, "disagree": 0, "too_close_to_tell": 2}, "on_each_pair's_order": {"agree": 0, "disagree": 0, "too_close_to_tell": 1}}, "HSE06 against r²SCAN+rVV10": {"on_each_member's_sign": {"agree": 0, "disagree": 0, "too_close_to_tell": 2}, "on_each_pair's_order": {"agree": 0, "disagree": 0, "too_close_to_tell": 1}, "mean_difference": 0.0, "mean_absolute_difference_as_percent_of_the_mean_size": null, "mean_absolute_difference_in_changes_between_members_as_percent_of_their_mean_size": null}, "DD-RSH-CAM against r²SCAN+rVV10": {"on_each_member's_sign": {"agree": 0, "disagree": 0, "too_close_to_tell": 2}, "on_each_pair's_order": {"agree": 0, "disagree": 0, "too_close_to_tell": 1}, "mean_difference": 0.0, "mean_absolute_difference_as_percent_of_the_mean_size": null, "mean_absolute_difference_in_changes_between_members_as_percent_of_their_mean_size": null}}}, {"quantity": "formation energy from the elements at 0 K, with the Fermi level in mid-gap, in eV", "methods_and_checks": ["The guest comes from its element at 0 K, and any atom that it replaces returns to its own, so no compound limits their chemical potentials. The Fermi level is in the middle of HSE06's gap, and each method has its own lowest charge there. The elements have r²SCAN's structures and magnetic orders in each method, but for weak moments and moves worth under 0.05 eV, and any change that r²SCAN found in a larger supercell is added in each. Unless it's noted otherwise, the r²SCAN and rev-vdW-DF2 values are VASP's, shifted by our DFT code's difference from it on single points in r²SCAN. The HSE06 value comes from the same code and supercells as its levels, with no dispersion forces. The rev-vdW-DF2 value comes from single points in VASP on r²SCAN's structures and spins, at each charge within 0.5 eV of the lowest in r²SCAN. HSE06's and rev-vdW-DF2's formation energies haven't been checked against measurements."], "members": [{"member": "Sb2Te3 (R-3m)", "r²SCAN+rVV10": 0.08, "HSE06": -0.34, "rev-vdW-DF2": 0.21}, {"member": "BiSbTe3 (P2/m)", "r²SCAN+rVV10": 0.44, "HSE06": 0.02, "rev-vdW-DF2": 0.55}], "agreement": {"margin": 0.1, "all methods": {"on_each_member's_sign": {"agree": 0, "disagree": 1, "too_close_to_tell": 1}, "on_each_pair's_order": {"agree": 1, "disagree": 0}}, "HSE06 against r²SCAN+rVV10": {"on_each_member's_sign": {"agree": 0, "disagree": 0, "too_close_to_tell": 2}, "on_each_pair's_order": {"agree": 1, "disagree": 0}, "mean_difference": -0.42, "mean_absolute_difference_as_percent_of_the_mean_size": 161.5, "mean_absolute_difference_in_changes_between_members_as_percent_of_their_mean_size": 0.0}, "rev-vdW-DF2 against r²SCAN+rVV10": {"on_each_member's_sign": {"agree": 1, "disagree": 0, "too_close_to_tell": 1}, "on_each_pair's_order": {"agree": 1, "disagree": 0}, "mean_difference": 0.12, "mean_absolute_difference_as_percent_of_the_mean_size": 46.2, "mean_absolute_difference_in_changes_between_members_as_percent_of_their_mean_size": 5.6}}}]}